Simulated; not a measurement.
{"formula": "Cs2Ag2PaTe4", "space_group": "C2/m", "property": "altermagnetism and spin splitting", "method": {"name": "r²SCAN+rVV10", "program": "dft", "known_error": "Its classing of a given order agreed with a second analysis for all 137 antiferromagnets in our tests, so it is as sure as the calculated order and structure."}, "notes": ["The values leave out spin–orbit coupling.", "The remaining notes are on the crystal's structure and ground state.", "Few compounds of Pa have been made, so a missing competing phase is likelier than usual.", "A partly filled 5f shell has several states in r²SCAN, and a calculation can end in one that is up to 0.1 eV per atom above the lowest, with another gap and another ranking of the magnetic orders.", "The moments on protactinium are the spins alone, without the orbital moment, which opposes the spin and is usually as large or larger. The real moments on protactinium, and their order, may be quite different, or they may vanish.", "With moments on an open 5f shell, the gap in r²SCAN+rVV10 was typically one to two thirds of HSE06's in our tests, both without spin–orbit coupling, which may narrow them.", "With spin–orbit coupling a gap in r²SCAN+rVV10 is usually too narrow, so it needn't be nearer the real one than the gap without.", "r²SCAN+rVV10 can choose the wrong magnetic order, or give one to a crystal that really has none."], "caution": "The crystal's structure or ground state is in some doubt; see the notes after the results.", "values": {"is_altermagnet": false, "largest_spin_moment_within_a_sphere_μB": 1.08}, "structure": {"cell": {"a": 16.547, "b": 4.557, "c": 8.921, "beta": 108.77}, "sites": [["Cs", "4i", 0.1352, 0, 0.5688], ["Ag", "4i", 0.3163, 0, 0.0139], ["Pa", "2a", 0, 0, 0], ["Te", "4i", 0.1933, 0, 0.1827], ["Te", "4i", 0.4849, 0, 0.2297]], "relaxed_in": "r²SCAN+rVV10", "starting_structure": "a calculated one from the Alexandria database"}, "ground_state": {"method": "r²SCAN+rVV10", "program": "dft", "energy_above_hull_meV_per_atom": 0, "magnetic_order": "antiferromagnetic"}, "notes_on_the_results": {"notes": ["In the calculated order, spins are opposed in all of the Pa–Pa pairs at 4.56 Å. The real crystal's pattern can be another.", "It isn't an altermagnet, since a translation takes one spin's atoms to the other's, which makes the two spins' bands the same at every k-point. None of the orders that were searched is one.", "The remaining notes are on the crystal's structure and ground state.", "The ground state's band edges weren't searched for again with spin–orbit coupling, so its gap with that may be too wide."]}}